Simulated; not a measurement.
{"formula": "Na2CdSnS4", "space_group": "I-4", "property": "an insulator's quasiparticle gap, as photoemission measures it", "method": {"name": "a repeat of G₀W₀, starting from the crystal as relaxed in r²SCAN+rVV10", "program": "VASP 6.6.1", "settings": {"start": "r²SCAN"}, "as_run": ["G₀W₀ was repeated only on a coarser k-mesh and with the smaller bases, with no estimate of the repeat's own error. The corrections for finer meshes and for the largest basis are our DFT code's in both results, and are unchecked."], "by_quantity": ["band gap, least direct gap: G₀W₀ from r²SCAN"], "the_first_calculation_in_general": "One step of many-body perturbation theory corrects a starting functional's band edges for screened exchange and correlation. Excitons, phonons and spin–orbit coupling, which usually lower absorption edges, are left out. Started from r²SCAN it averaged 0.1 eV above 24 simple solids' measured gaps, and started from HSE06 0.3, scattering by 0.2. From r²SCAN, shallow filled d levels left gaps too narrow, by 1.4 eV in CuCl and 0.5 in ZnO, probably partly because our basis is incomplete. Our DFT code calculates the quasiparticle levels. Our own scripts extrapolate them in plane waves and k-points, interpolate the corrections onto the crystal's denser bands, and for heavy atoms may estimate spin–orbit coupling from its effect in r²SCAN."}, "notes": ["VASP repeated G₀W₀ from r²SCAN on the ground state's structure, with its own PAW files, on 4 k-points. VASP also repeated the runs that extrapolate the basis, up to a cutoff of 165 eV in the screening, on a coarse mesh. The corrections for finer meshes and higher cutoffs are our DFT code's."], "caution": "Some of these results are doubtful; see the notes after them.", "structure": {"cell": {"a": 6.538, "c": 9.685}, "sites": [["Na", "2a", 0, 0, 0], ["Na", "2c", 0, 0.5, 0.25], ["Cd", "2b", 0, 0, 0.5], ["Sn", "2d", 0, 0.5, 0.75], ["S", "8g", 0.2122, 0.2657, 0.6243]], "relaxed_in": "r²SCAN+rVV10", "starting_structure": "a calculated one from the Materials Project"}, "values": {"band_gap_by_G₀W₀_from_r²SCAN_in_eV": 3.62, "least_direct_gap_by_G₀W₀_from_r²SCAN_in_eV": 3.62, "excess_of_the_least_direct_gap_over_the_band_gap_by_G₀W₀_from_r²SCAN_in_eV": 0}, "notes_on_the_results": {"notes": ["Band gap by G₀W₀: 3.62 eV with VASP's runs in place of those of our DFT code, against 3.60 from our DFT code alone.", "G₀W₀ was repeated only on a coarser k-mesh and with the smaller bases, with no estimate of the repeat's own error. The corrections for finer meshes and for the largest basis are our DFT code's in both results, and are unchecked."]}, "run_times": {"this_calculation": ["VASP, G₀W₀@r²SCAN quasiparticle energies with their ground state, 3 runs (8 atoms, 4 k-points): from 5.6 min (512 bands, 100 eV screening cutoff) to 10 min (1,040 bands, 165 eV screening cutoff) on 16 vCPUs (AMD EPYC), summing to 22 min."]}}